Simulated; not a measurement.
{"formula": "Sr3RhAu2", "space_group": "Pnma", "property": "Mössbauer parameters", "of": {"nucleus": "197Au"}, "method": {"name": "r²SCAN", "program": "dft", "known_error": "Those of linear gold(I) were 11 to 38% too small, and those of square-planar gold(III) up to 1.9 mm/s off, most of all where the measured one is near zero."}, "notes": ["Spin–orbit coupling is left out, which can move the gradients at and beside Au. In our tests it moved some heavy elements' by next to nothing, and Bi's in Bi₂Se₃ by over half.", "The line was fitted to shifts from −1.47 to +2.45 mm/s, so one outside that range may be further off."], "structure": {"cell": {"a": 12.448, "b": 4.466, "c": 12.42}, "sites": [["Sr", "4c", 0.0485, 0.25, 0.1274], ["Sr", "4c", 0.2256, 0.25, 0.7942], ["Sr", "4c", 0.385, 0.25, 0.0516], ["Rh", "4c", 0.128, 0.25, 0.3704], ["Au", "4c", 0.3062, 0.25, 0.4933], ["Au", "4c", 0.4867, 0.25, 0.8102]], "relaxed_in": "r²SCAN", "starting_structure": "a calculated one from the Alexandria database"}, "values": {"sites": {"Au1": {"isomer_shift_mm_per_s": null, "quadrupole_splitting_mm_per_s": -2.81, "Vzz_1e21_V_per_m2": -26.4, "asymmetry": 0.08, "Vzz_axis": "towards a neighbouring Rh"}, "Au2": {"isomer_shift_mm_per_s": null, "quadrupole_splitting_mm_per_s": 2.61, "Vzz_1e21_V_per_m2": 23.2, "asymmetry": 0.62, "Vzz_axis": "at 90° to its shortest bond (to Rh)"}}}, "ground_state": {"method": "r²SCAN", "program": "dft", "energy_above_hull_meV_per_atom": 18, "magnetic_order": "none"}, "notes_on_the_results": {"notes": ["The parameters are for atoms at rest. Velocities are for the γ ray of 77.3 keV. The splitting has the sign of eQVzz, for the ground level's tabulated quadrupole moment Q of +547 mb (Stone, IAEA, INDC(NDS)-0833, 2021). A site's number counts its element's sites in the structure's order.", "At Au1 the isomer shift comes out as +6.40 mm/s.", "At Au2 the isomer shift comes out as +6.58 mm/s.", "By Löwdin's projections in the DFT code, Au1's d orbitals hold 9.70 electrons, and dxy + dx²−y² − (dxz + dyz)/2 − dz² is +0.03, with z along the axis of Vzz; Au2's d orbitals hold 9.67 electrons, and dxy + dx²−y² − (dxz + dyz)/2 − dz² is −0.02, with z along the axis of Vzz. These counts move charge from anions to cations, so they compare only between sites with like neighbours, and to about 0.03 electron. A positive imbalance makes Vzz more positive, but uneven p orbitals, which aren't counted, often outweigh it.", "The isomer shift is against a source in Pt, from the density at the nucleus by a straight line that is fitted to the measured shifts of 12 sites. It misses those by nearly a fifth of their range, so the shift isn't given as a value."]}, "run_times": {"this_property": ["r²SCAN single point with electric field gradients (24 atoms, 288 k-points): 39 s on 16 vCPUs (Intel Xeon).", "r²SCAN single point with electric field gradients on a coarser k-mesh as a check (24 atoms, 126 k-points): 82 s on 4 vCPUs (Intel Xeon).", "r²SCAN single point (24 atoms, 126 k-points): 91 s on 16 vCPUs (Intel Xeon).", "Together these used 40 vCPU-minutes."]}}